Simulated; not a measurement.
{"formula": "Sr5V3O13", "space_group": "P6_3/m", "property": "lattice thermal conductivity", "of": {"temperature_K": 300}, "method": {"name": "the phonons' Boltzmann equation with three-phonon, four-phonon and isotope scattering but none by spins, and wave-like tunnelling between branches, on forces from r²SCAN", "program": "The DFT code, phono3py 4.13 and FourPhonon 1.3, with our own scripts for the force constants", "known_error": "In our tests near 300 K, some in PBEsol, crystals that were too anharmonic for this method or had imaginary modes came out at 0.3 to 4 times the measured value."}, "notes": ["The crystal is taken as perfectly ordered, and any mixing of its elements on one kind of site, as in a solid solution, would usually lower the conductivity, and greatly if their masses differ widely.", "The forces are those of the antiferromagnetic state that was calculated, at 0 K. Heat that the spins carry is left out, and so is their scattering of phonons. That scattering would lower the lattice's part, above all where the spins are disordered. In our test at 300 K, MnF₂, MnO and MnTe, and NiO and Fe₂O₃ with a U, came out at 0.7 to 1.4 times their measured conductivities, but Cr₂O₃ at 3.4 times.", "An element's sites are numbered in the order in which the structure lists them.", "Wavevectors q are in the reciprocal axes of the conventional cell.", "The remaining notes are on the crystal's structure and ground state.", "Where the moments lie on non-metals, the gap in r²SCAN can be far narrower than a hybrid functional's.", "r²SCAN can choose the wrong magnetic order, or give one to a crystal that really has none."], "caution": "Some of these results are doubtful; see the notes after them.", "values": {"conductivity_W_per_m_K": null}, "structure": {"cell": {"a": 10.072, "c": 7.426}, "sites": [["Sr", "4f", "1/3", "2/3", 0.0014], ["Sr", "6h", 0.0097, 0.2561, 0.25], ["V", "6h", 0.3996, 0.3665, 0.25], ["O", "2a", 0, 0, 0.25], ["O", "6h", 0.1625, 0.6787, 0.25], ["O", "6h", 0.5327, 0.1292, 0.25], ["O", "12i", 0.094, 0.3433, 0.5669]], "relaxed_in": "r²SCAN", "starting_structure": "a calculated one from the Alexandria database"}, "ground_state": {"method": "r²SCAN", "program": "dft", "energy_above_hull_meV_per_atom": 20, "magnetic_order": "antiferromagnetic"}, "notes_on_the_results": {"notes": ["The conductivity isn't settled, since the calculation gives its phonons a mean width of 8.9% of their frequencies, which is too wide for the method, whose limit is 8%. That width may be the method's error, since the crystal has stiff bonds, with phonons up to 904 cm⁻¹, and where such bonds swing, as in a molecular ion, this method can overstate four-phonon scattering. Without four-phonon scattering, whose calculated rates are unsure once they are so high, the mean width would be 5.3%. The fitted force constants give no imaginary phonon.", "The solution itself came to 0.86 W/(m K), as a mean over directions. That and the figures below may be far off, and count as no values. In our tests, crystals that were too anharmonic mostly came out at 0.4 to 0.9 times their measured conductivities, but CuI at 4 times. The force constants were fitted to the forces in 34 randomly displaced supercells, with Born charges found by perturbation theory with PBEsol+U, on the crystal as relaxed in that, with a U of 2.4 eV on V.", "By direction, the solution came to 0.81 W/(m K) in the plane of a and b, and 0.95 along c.", "The heat capacity is 2.08 MJ/(m³ K). In displacements as large as classical thermal motion's, the cubic forces are 15% of the harmonic ones. The strongest bonds set that figure, which says little of a loosely held atom. Over all the modes, most of which carry little heat, the phonons' widths are on average 8.9% of their frequencies, and would be 5.3% without four-phonon scattering. Four-phonon collisions make 33% of the scattering of those that carry the heat.", "Half of the heat is carried by phonons below 53 cm⁻¹, and nine tenths below 212, in a spectrum that reaches 904 and whose widest gap runs from 441 to 800. Half is carried by free paths of over 6.4 nm, in modes that hold 0.49% of the heat capacity. Half is carried by phonons that are faster than 2.5 km/s, and half by those that live longer than 1.6 ps. These medians follow whichever modes still carry the heat, so more scattering can raise them.", "By frequency, in steps of 50 cm⁻¹ from zero, the shares of the heat are 47, 28, 10, 4, 2, 0, 1 and 3%, with 5% above 400. By branch, counted from the lowest at each wavevector, the first 6 carry 10, 34, 2, 1, 8 and 9%, and the other 120 together 35%.", "These are the 8 modes with the largest shares of the heat on this mesh of 125 wavevectors, each with its number of equivalent wavevectors, its frequency, speed and lifetime, and their joint share: branch 2 at q = (1/5, 0, 0), ×6, 21 cm⁻¹, 2.7 km/s, 16 ps, 15.4%; branch 6 at q = (1/5, 0, 1/5), ×12, 64 cm⁻¹, 4.2 km/s, 1.6 ps, 7.7%; branch 2 at q = (1/5, 0, 1/5), ×12, 34 cm⁻¹, 2.8 km/s, 3.6 ps, 7.5%; branch 5 at q = (0, 0, 1/5), ×2, 53 cm⁻¹, 5.6 km/s, 3.2 ps, 6.2%; branch 1 at q = (1/5, 0, 1/5), ×12, 32 cm⁻¹, 2.5 km/s, 2.8 ps, 4.9%; branch 2 at q = (1/5, 1/5, 0), ×6, 37 cm⁻¹, 2.6 km/s, 5.3 ps, 4.0%; branch 2 at q = (2/5, 0, 0), ×6, 41 cm⁻¹, 2.3 km/s, 5.2 ps, 2.7%; branch 1 at q = (1/5, 0, 0), ×6, 21 cm⁻¹, 2.5 km/s, 2.4 ps, 2.0%. The modes nearest Γ also stand for the longer waves that the mesh misses, so their shares, and those of the lowest frequencies, depend on the mesh. The four-phonon rates are sampled at random, so the lifetime and share of a mode that is scattered mostly that way can be far off.", "It would be 37% higher without four-phonon scattering, 1% higher with one isotope of each element, and the same by relaxation times, which treat every collision as resisting the flow. Tunnelling between modes gives 57% of it, or 0.49 W/(m K), which is left out of the shares of the heat above. Our own correction for the longest sound waves, which phono3py's mesh samples poorly, gives 8% of the conductivity. In grains of 100 nm, whose walls scatter every phonon, it is 0.82 W/(m K), or 95% as much. Of the heat in those grains, tunnelling aside, half is carried below 56 cm⁻¹ and nine tenths below 247, and the lowest three branches carry 42%. With the bulk crystal's tunnelling, the conductivity within such a grain is 0.77 W/(m K) along a, 0.77 along b and 0.92 along c. Tunnelling isn't calculated again for the mean values without four-phonon scattering, with one isotope of each element and in grains, but is held at 0.49 W/(m K).", "By the fitted force constants, the lowest optical mode at Γ is 30 cm⁻¹, with 47% of its kinetic energy on O (32% on O4) and 47% on Sr (39% on Sr1); and the lowest mode of the waves that double the cell, at M, is 38 cm⁻¹, with 58% of its kinetic energy on O (35% on O4 and 14% on O1) and 36% on Sr (20% on Sr1 and 16% on Sr2). Under 40 cm⁻¹ the fit can be off by tens of cm⁻¹, and can hide a weak instability.", "At 300 K its phonons are strongly damped. Heat then also shifts their frequencies, which is left out, and can change the value by a third or more. The widths and the four-phonon share may be too high, and the conductivity too low, since the crystal has stiff bonds, with phonons up to 904 cm⁻¹, and where such bonds swing, as in a molecular ion, this method can overstate four-phonon scattering.", "A separate calculation of its harmonic spectrum, by frozen waves, found no imaginary mode at its own wavevectors."]}, "run_times": {"this_property": ["Drawing of randomly displaced supercells: 3 s on 4 vCPUs (Intel Xeon).", "r²SCAN single point, 36 runs (spin-polarised): from 74 s (168 atoms, 2 k-points) to 3.7 min (126 atoms, 12 k-points) on 16 vCPUs, summing to 83 min.", "r²SCAN single point, 2 runs (210 atoms, 12 k-points, spin-polarised): 7.0 to 10 min each on 32 vCPUs (AMD EPYC).", "PBEsol+U single point (42 atoms, 3×3×3 k-mesh, spin-polarised): 49 s on 4 vCPUs (AMD EPYC).", "PBEsol+U single point, 2 runs (42 atoms, spin-polarised): 38 s (80 k-points) and 44 s (96 k-points) on 16 vCPUs (AMD EPYC).", "PBEsol+U relaxation (42 atoms, 36 k-points, spin-polarised, 6 steps): 52 s on 16 vCPUs (AMD EPYC).", "PBEsol+U single point with band energies, 2 runs (42 atoms, 80 k-points, spin-polarised): 45 s (bands at 7 k-points) and 1.7 min (bands at 47 k-points) on 16 vCPUs (AMD EPYC).", "PBEsol+U DFPT permittivity and Born charges with their ground state (42 atoms, 80 k-points, 96-point k-mesh for the field's response in a reduced basis, spin-polarised): 15 min on 32 vCPUs (AMD EPYC).", "phono3py and FourPhonon, phonon Boltzmann transport with three-phonon scattering and randomly sampled four-phonon processes, after a fit of force constants to given forces (42 atoms, 125 three-phonon q-points): 5.5 min on 16 vCPUs (AMD EPYC).", "Together these used 42 vCPU-hours."]}}